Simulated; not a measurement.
{"formula": "BaHo2CuO5", "space_group": "Pnma", "property": "the electronic and static permittivities, Born charges and optical vibrations at Γ", "method": {"name": "the dielectric response, starting from the crystal as relaxed in HSE06", "program": "Our DFT code and perhaps", "run_in": "HSE06", "as_run": ["Our DFT code calculated the response to a field by perturbation theory in HSE06, for the relaxed crystal, in its magnetic order and averaged over that order's domains."], "by_quantity": ["birefringence: HSE06, of the electrons alone, at long wavelengths; in size", "refractive index: HSE06, of the electrons alone, at long wavelengths"], "in_general": "Perturbation theory gives the electronic permittivity and, except in most magnets, the Born charges. Where it can't take the ground state's functional, another stands in. Harmonic vibrations give the ions' part. Against measurements, r²SCAN's electronic permittivity was typically 5% off (HSE06's 2%), at worst 31% high or 66% low, and the top frequency 3%. Across 120 crystals, r²SCAN's static permittivity was typically 4% off below 20, and 21% above. Our DFT code gives the electrons' response and force constants. A repeat uses VASP. Our own scripts take slopes where runs give only forces or Berry phases, impose symmetry and sum rules, find the modes, and apply Gonze and Lee's formulas.", "caveats": ["Our PAW files hold the 4f electrons of Ho in the core, as those of a trivalent ion, so its 4f moments and levels are left out unless a method treats that shell by name."]}, "structure": {"cell": {"a": 12.093, "b": 5.628, "c": 7.119}, "sites": [["Ba", "4c", 0.0956, 0.25, 0.069], ["Ho", "4c", 0.2123, 0.25, 0.6151], ["Ho", "4c", 0.4262, 0.25, 0.8964], ["Cu", "4c", 0.3398, 0.25, 0.2847], ["O", "4c", 0.4002, 0.25, 0.5822], ["O", "8d", 0.0683, 0.5063, 0.6624], ["O", "8d", 0.2279, 0.004, 0.3558]], "relaxed_in": "HSE06", "starting_structure": "a measured one from the Crystallography Open Database"}, "values": {"electronic_permittivity": 4.19, "static_permittivity": null, "refractive_index": 2.048, "birefringence": 0.056, "lowest_optical_vibration_at_Γ_in_cm⁻¹": null, "highest_vibration_at_Γ_without_the_longitudinal_shift_in_cm⁻¹": null, "highest_vibration_at_Γ_with_the_longitudinal_shift_in_cm⁻¹": null}, "notes_on_the_results": {"notes": ["Our DFT code calculated the response to a field by perturbation theory in HSE06, for the relaxed crystal, in its magnetic order and averaged over that order's domains.", "Electronic permittivity ε∞, with the ions held: 4.28 along a, 4.24 along b and 4.06 along c, with a mean of 4.19. Well below the gap and above the vibrations, the mean gives a refractive index of 2.048, and the birefringence is 0.056.", "Born charges in e, as means over directions, with their range over an element's sites: Ba +2.79, Ho +3.66 to +3.95, Cu +1.76, O −2.60 to −2.37.", "The run for the vibrations at Γ was stopped at our time limit, so neither they nor the static permittivity are given."]}, "run_times": {"this_calculation": ["Our DFT code, HSE06 DFPT Γ-point phonons with their ground state, unfinished (72 atoms, 4 k-points, spin-polarised): 15 h on 32 vCPUs (Intel Xeon).", "Our DFT code, HSE06 single point (72 atoms, 6 k-points, spin-polarised): 6.9 h on 16 vCPUs (Intel Xeon).", "Our DFT code, HSE06 DFPT permittivity and Born charges with their ground state (72 atoms, 6 k-points, spin-polarised): 9.1 h on 32 vCPUs (AMD EPYC).", "Together these used 882 vCPU-hours."]}}